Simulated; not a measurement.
{"formula": "NaSn3SbTe5", "space_group": "R3m", "property": "orbital make-up of the electronic states", "method": {"name": "r²SCAN+rVV10, with Löwdin's projections of the states", "program": "our DFT code", "known_error": "In our tests on 61 crystals, our DFT code and VASP agreed within 0.05 eV on a centre and 1 point on a share nine times in ten, but another choice of orbitals often changes a share by 10 to 60% of itself, and typically moves a centre by 0.1 eV, or by 0.3 for an early metal's d and 0.7 for a metal's p."}, "notes": ["Our DFT code projects the states on free atoms' orbitals, made orthogonal by Löwdin's method, and our own script averages over energy, so counts and shares are approximate.", "A shell's centre is the mean energy of the middle 80% of its filled states, over all its element's atoms, and its marks are the means around their 10% and 90% points. Its count includes its share of the bonds, so a formally empty shell has one too.", "Energies are from the valence-band top, and states are counted down to −17 eV. A shell may have gaps between its marks, so its centre is a mean and needn't be a level. Weight in a distant band can pull a mark far out, and the centre too.", "The shares of the highest filled and the lowest empty state are means over any states that are degenerate with them. Those within 0.3 eV can differ, since a flatter band nearby can outweigh that state.", "The rest of the states lies in shells that aren't named, such as most elements' outer s, or in no orbital, as between the atoms. Most metals' empty p shells aren't projected on, so their neighbours' counts and shares take in part of that weight.", "These states are calculated without spin–orbit coupling, which would split Sb 5p, Sn 5p and Te 5p, and could mix or swap the make-up of the band edges.", "The remaining notes are on the crystal's structure and ground state.", "Without spin–orbit coupling, a narrow gap in r²SCAN+rVV10 of a compound of Sb, Te, Hg or Tl can be too wide as well as too narrow.", "With spin–orbit coupling a gap in r²SCAN+rVV10 is usually too narrow, so it needn't be nearer the real one than the gap without."], "structure": {"cell": {"a": 4.427, "c": 56.178}, "sites": [["Na", "3a", 0, 0, 0], ["Sn", "3a", 0, 0, 0.1985], ["Sn", "3a", 0, 0, 0.3974], ["Sn", "3a", 0, 0, 0.7977], ["Sb", "3a", 0, 0, 0.5999], ["Te", "3a", 0, 0, 0.1017], ["Te", "3a", 0, 0, 0.2977], ["Te", "3a", 0, 0, 0.5021], ["Te", "3a", 0, 0, 0.7014], ["Te", "3a", 0, 0, 0.9022]], "relaxed_in": "r²SCAN+rVV10", "starting_structure": "a calculated one, made by putting other elements into a structure from the Materials Project or the Crystallography Open Database and relaxing it with the learned potential PET-OMat"}, "values": {"filled_shells": {"Sn 5s": {"electrons_per_atom": 1.9, "centre_eV": -6.37, "lower_mark_eV": -9.5, "upper_mark_eV": -1.1}, "Sn 5p": {"electrons_per_atom": 2.0, "centre_eV": null, "lower_mark_eV": null, "upper_mark_eV": -1.5}, "Sb 5s": {"electrons_per_atom": 1.9, "centre_eV": -9.21, "lower_mark_eV": -12.6, "upper_mark_eV": -2.2}, "Sb 5p": {"electrons_per_atom": 2.7, "centre_eV": null, "lower_mark_eV": null, "upper_mark_eV": -2.3}, "Te 5s": {"electrons_per_atom": 1.8, "centre_eV": -11.52, "lower_mark_eV": -12.5, "upper_mark_eV": -7.8}, "Te 5p": {"electrons_per_atom": 4.4, "centre_eV": -2.93, "lower_mark_eV": -6.0, "upper_mark_eV": -1.1}}, "shares_within_0.3_eV_of_the_valence_band_top_percent": {"Te 5p": 53, "Sn 5s": 23, "Sn 5p": 13, "Sb 5p": 4, "Te 5s": 3, "the rest": 3}, "shares_within_0.3_eV_of_the_conduction_band_bottom_percent": {"Sb 5p": 41, "Te 5p": 22, "Sn 5p": 18, "Te 5s": 12, "Sn 5s": 3, "the rest": 5}, "shares_of_the_highest_filled_state_percent": {"Te 5p": 47, "Sn 5s": 27, "Sn 5p": 12, "Te 5s": 7, "Sb 5s": 1, "Sb 5p": 1, "the rest": 4}, "shares_of_the_lowest_empty_state_percent": {"Sb 5p": 40, "Sn 5p": 21, "Te 5s": 18, "Te 5p": 13, "Sn 5s": 2, "the rest": 5}}, "ground_state": {"method": "r²SCAN+rVV10", "program": "our DFT code", "energy_above_hull_meV_per_atom": 2, "magnetic_order": "none"}, "notes_on_the_results": {"notes": ["Part of Sn 5p lies far down, among the s bands, which pull its lower mark down to −10.8 eV, and can pull its centre too, which comes out at −3.96 eV, so neither is given as a value.", "Part of Sb 5p lies far down, among the s bands, which pull its lower mark down to −9.4 eV, and can pull its centre too, which comes out at −4.24 eV, so neither is given as a value."]}, "run_times": {"this_property": ["Our DFT code, r²SCAN+rVV10 single point with density of states (10 atoms, 8×8×8 k-mesh, 15×15×15 k-mesh for the density of states): 4.1 min on 16 vCPUs (Intel Xeon)."]}}